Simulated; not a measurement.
{"formula": "Ag2Mn2GeS6", "space_group": "C2/m", "property": "band gap", "method": {"name": "HSE06, without phonons or spin–orbit coupling", "program": "dft", "known_error": "In our tests on 44 magnetic insulators of 3d metals, HSE06 missed the measured gap, mostly an edge of absorption, by 0.7 eV on average, and was usually too wide."}, "notes": ["Whether the gap is direct is judged in the zone of the magnetic cell, which is twice as large as the crystal's primitive cell and folds its bands.", "HSE06 can hold up moments and open a false gap in a compound that is really a metal, as many with one d electron or a mixed valence are.", "The remaining notes are on the crystal's structure and ground state.", "r²SCAN can choose the wrong magnetic order, or give one to a crystal that really has none."], "caution": "The crystal's structure or ground state is in some doubt; see the notes after the results.", "structure": {"cell": {"a": 6.373, "b": 10.261, "c": 6.699, "beta": 101.33}, "sites": [["Ag", "4g", 0, 0.1573, 0], ["Mn", "4h", 0, 0.3362, 0.5], ["Ge", "2c", 0, 0, 0.5], ["S", "4i", 0.7068, 0, 0.6958], ["S", "8j", -0.184, 0.1676, 0.2897]], "relaxed_in": "r²SCAN", "starting_structure": "a calculated one from the Alexandria database"}, "values": {"band_gap_eV": 0.81, "gap_type": "indirect", "least_direct_gap_eV": 1.0}, "ground_state": {"method": "r²SCAN", "program": "dft", "energy_above_hull_meV_per_atom": 61, "band_gap_eV": 0.31, "magnetic_order": "antiferromagnetic"}, "notes_on_the_results": {"notes": ["The remaining notes are on the crystal's structure and ground state.", "The crystal's relaxation moved far from the starting structure."]}, "run_times": {"this_property": ["HSE06 single point with band energies (22 atoms, 18 k-points, bands at 12 k-points, spin-polarised): 2.1 min on 16 vCPUs (AMD EPYC).", "PBEsol+U single point, 2 runs (22 atoms, 8 k-points, spin-polarised): 15 to 16 s each on 4 vCPUs (AMD EPYC).", "PBEsol+U search for the lowest filling of the orbitals (22 atoms, 8 k-points, spin-polarised, light settings): 24 s on 4 vCPUs (AMD EPYC).", "HSE06 single point with band energies (22 atoms, 18 k-points, bands at 12 k-points, spin-polarised): 25 min on 16 vCPUs (AMD EPYC).", "Together these used 7.2 vCPU-hours."]}}